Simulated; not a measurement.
{"material": "amorphous SiO₂/largely crystalline HfO₂ with an oxide layer of 50% Nb and 50% Sc, at 10.9×10¹⁴ cations/cm²", "family": "thinner and thicker dipole layers between amorphous silica and largely crystalline hafnia", "design": {"dopant": "Nb", "codopant": "Sc", "share": 50, "cations": 12}, "added_cations_1e14_per_cm2": {"Nb": 5.44, "Sc": 5.44}, "method": "Learned potentials made this structure. NEP89 quenched the two films, and PET-MAD relaxed them, and then, with every mass set to 25 u, melted the middle of the stack at 5000 K, held it at 3200 K for 4.5 ps, cooled it to 1400 K in 9 ps and then to 100 K, and relaxed it. r²SCAN at 500 eV (PAW, Γ point, dipole correction) then relaxed it for up to 12 steps, towards 0.12 eV/Å. Atoms tagged 0 stayed where the potentials put them, and those tagged 2 moved as one body. The undoped stacks' and crystalline oxides' values were calculated beforehand in the DFT code, with the same PAW files. A threshold shift is the vacuum step of a blank, which is the same stack with a layer of HfO₂, less this stack's. The blank's layer has as many cations as this one. What HSE06 adds to the blank is taken from a blank with eight. No cell was tested for whether bonds still join the silica to the hafnia.", "check_against_measurements": "At this dose the method failed its check. With La, Al and Y, mean shifts from the blank were 0.37 V off, where predicting no shift gives 0.29, though the three came out in the measured order. From the stack with no layer, which wasn't the check's zero, they were 0.20 V off. The measured values were interpolated or scaled from other doses, and the other elements and quantities are unchecked at this one. No measured shift was compared for Nb. Measured with Sc alone, in other stacks: −0.05 V for a whole film of its oxide, with fixed charge taken out (Adachi et al., ECS Transactions 11(4), 157, 2007).", "limits": "There is no silicon channel, gate metal or fixed charge, and the layer was put at the interface by hand. The potentials have no explicit long-range electrostatics. PET-MAD's energies favour large dipoles more than r²SCAN's do, so it probably exaggerates differences between layers. The slab's free faces can set its gap. The melt's height is fixed by an assumed volume for each oxide, which the added thickness mostly repeats.", "note": "This is one small glass. Its step scatters from glass to glass by 0.6 to 1.2 V, depending on the layer, so only the mean of many is a prediction. A state's shares are as the DFT code divides it among the atoms, and another division would give other shares.", "zero_of_the_shifts": "The blank only adds HfO₂ to HfO₂, which should shift nothing, yet its vacuum step lies 0.41 ± 0.05 V from that of the stack with no layer, for an unknown cause. So the zero of these shifts is unsure by about that much, and those from the blank were mostly more negative than the measured ones. This layer's mean shift is negative from the blank and positive from the stack with no layer, so the calculation doesn't show which way it moves a threshold.", "threshold_shift_of_all_cells_V": {"mean": -0.199, "standard_error": 0.065, "cells": 128, "mean_from_the_stack_with_no_layer": 0.211}, "r2SCAN": {"vacuum_step_hafnia_less_silica_eV": -1.607, "slab_gap_eV": 3.252, "highest_filled_state_shares": {"O": 0.96, "Si": 0.0, "Hf": 0.04, "Sc": 0.0, "Nb": 0.0}, "lowest_empty_state_shares": {"O": 0.29, "Si": 0.0, "Hf": 0.05, "Sc": 0.02, "Nb": 0.64}, "threshold_shift_V": 0.863, "largest_force_left_eV_per_angstrom": 0.094, "dopants": {"Nb": {"effective_coordination_number": 4.71, "oxygen_bond_angstrom": 1.937, "share_of_its_oxygens_on_Si": 0.29, "share_of_its_oxygens_on_Hf": 0.46}, "Sc": {"effective_coordination_number": 5.05, "oxygen_bond_angstrom": 2.067, "share_of_its_oxygens_on_Si": 0.4, "share_of_its_oxygens_on_Hf": 0.36}}, "Si_O_Si_bridges": 40, "oxygens_on_one_Si": 16, "O_O_bonds": 0}, "structure_from_the_learned_potentials": {"cell_angstrom": [10.5, 10.5, 30.0], "elements": "O O O Si O Si O Si O O O Si Si O Si O Si O O Si O O O Si Si O O O Si Si O Si O Si O Si O Si O Si O O Si O Si O O O O Si O O O O O O O O O O Si O Si O Si O O O O O Si O Hf Hf O Hf O O O O O O Hf O Hf Hf O Hf O Hf O O O O O Hf Hf Hf O O Hf O Hf O O O O Hf Hf O O O Hf O O O Hf O O Hf O O O Hf O O O O O O Hf O Hf O O O Hf O O Hf O O Hf O O O O O O Sc Sc O Nb O O O Nb O O O O Sc Sc O Nb O O O O Nb O Sc O O Nb Nb Sc O O O", "tags": "111010011010001111101001000000111001010101100100101101010011110010001110222112122122121111221112111212121121212122121122212221212111212212121221111111111111111111111111111111111111", "positions_angstrom": [[2.75, 5.796, 9.822], [4.734, 7.936, 14.556], [4.598, 0.516, 9.69], [3.048, 6.274, 8.282], [5.932, 5.936, 9.855], [3.704, 4.766, 5.817], [3.866, 1.414, 7.327], [5.323, 7.066, 13.291], [1.011, 6.159, 13.581], [5.513, 8.206, 5.202], [7.355, 4.766, 12.093], [8.765, 9.824, 6.135], [5.03, 0.634, 8.144], [2.208, 0.648, 5.378], [0.554, 9.208, 10.844], [6.222, 8.234, 12.504], [5.65, 7.245, 8.855], [10.146, 8.216, 15.034], [8.377, 1.476, 9.707], [8.962, 6.721, 6.326], [8.89, 6.174, 13.878], [8.94, 5.704, 7.606], [10.147, 10.12, 5.29], [3.476, 1.49, 13.276], [7.987, 1.631, 8.121], [7.657, 6.452, 5.356], [0.04, 3.918, 8.763], [5.44, 9.821, 7.253], [5.764, 9.775, 5.646], [8.961, 4.293, 8.402], [0.907, 7.735, 11.255], [7.114, 8.402, 11.096], [0.444, 1.417, 8.62], [3.611, 1.467, 5.727], [2.461, 5.691, 5.214], [7.663, 5.113, 13.665], [8.666, 0.412, 7.325], [7.895, 0.884, 11.145], [1.766, 6.825, 7.461], [0.729, 10.359, 8.83], [6.324, 6.992, 7.4], [8.15, 4.529, 9.749], [5.075, 1.721, 10.698], [6.371, 1.542, 8.194], [6.106, 6.777, 5.794], [8.78, 1.57, 12.291], [8.414, 3.063, 7.472], [5.112, 5.533, 5.391], [1.779, 10.041, 10.066], [1.471, 6.856, 5.852], [6.202, 8.483, 9.745], [10.055, 9.445, 9.543], [4.819, 0.511, 5.05], [4.531, 0.417, 13.744], [8.879, 8.308, 6.731], [5.238, 3.166, 10.037], [3.632, 4.993, 7.438], [3.628, 3.132, 5.404], [3.888, 2.064, 11.792], [0.515, 2.354, 11.074], [10.288, 6.637, 14.529], [6.279, 5.942, 13.987], [1.202, 9.896, 5.797], [1.726, 8.403, 5.317], [7.33, 5.544, 10.667], [1.096, 9.805, 7.401], [4.09, 7.516, 8.48], [7.354, 10.024, 5.318], [6.363, 1.223, 11.503], [2.404, 2.996, 9.405], [0.85, 2.713, 9.496], [10.402, 6.494, 5.584], [4.005, 9.625, 24.516], [9.262, 9.62, 24.528], [5.152, 0.872, 24.95], [3.048, 7.957, 18.873], [1.285, 4.621, 21.282], [0.226, 2.62, 23.131], [9.584, 9.152, 17.315], [5.478, 6.124, 23.131], [5.148, 4.375, 24.945], [8.431, 6.401, 17.613], [4.001, 6.122, 24.515], [8.008, 2.621, 22.945], [3.934, 0.088, 21.327], [1.343, 0.872, 23.413], [4.048, 4.528, 19.917], [0.378, 9.738, 20.378], [9.015, 3.354, 17.458], [0.109, 6.31, 20.711], [0.229, 9.622, 23.132], [8.003, 6.124, 22.944], [4.174, 1.904, 20.538], [5.441, 5.908, 16.639], [6.276, 0.577, 21.311], [1.338, 7.871, 23.409], [6.764, 7.454, 17.42], [2.628, 3.307, 20.565], [6.852, 8.966, 18.775], [2.712, 0.877, 24.888], [8.848, 1.434, 18.494], [10.405, 7.867, 24.943], [5.357, 6.117, 20.875], [5.148, 7.873, 24.946], [0.294, 1.032, 18.461], [1.244, 8.929, 18.819], [7.966, 0.873, 24.906], [8.034, 4.701, 18.726], [4.003, 2.622, 24.518], [1.797, 0.621, 21.174], [2.751, 6.119, 22.926], [5.713, 0.094, 16.227], [1.339, 4.37, 23.41], [2.757, 9.633, 22.928], [1.674, 3.344, 18.884], [5.483, 9.625, 23.136], [6.296, 2.452, 20.372], [8.537, 1.0, 16.486], [2.708, 4.374, 24.884], [9.26, 2.618, 24.527], [0.223, 6.119, 23.127], [6.277, 4.298, 21.309], [7.963, 7.873, 24.901], [6.593, 4.373, 23.427], [10.405, 4.369, 24.945], [4.084, 9.594, 19.742], [2.755, 2.62, 22.927], [3.54, 3.527, 17.219], [2.709, 7.874, 24.878], [9.35, 8.171, 20.517], [7.658, 9.254, 20.593], [6.176, 3.609, 18.521], [9.257, 6.118, 24.526], [9.015, 5.347, 20.25], [7.962, 4.372, 24.901], [8.012, 9.63, 22.945], [9.486, 2.714, 15.508], [10.409, 0.87, 24.948], [6.429, 7.814, 21.35], [6.597, 0.874, 23.43], [6.263, 6.087, 19.088], [5.482, 2.623, 23.137], [6.592, 7.874, 23.428], [6.505, 1.051, 18.736], [3.279, 2.824, 14.24], [4.596, 8.368, 17.513], [1.212, 8.014, 21.3], [0.114, 6.005, 16.055], [8.201, 2.793, 19.841], [1.868, 1.837, 17.562], [2.216, 6.459, 11.791], [1.957, 7.959, 16.645], [8.883, 9.86, 15.39], [2.424, 4.445, 12.279], [3.21, 6.082, 17.932], [3.546, 0.743, 17.759], [5.186, 10.416, 17.913], [0.677, 6.375, 18.698], [3.725, 7.092, 20.453], [4.113, 6.583, 12.388], [7.948, 9.75, 11.202], [3.692, 6.989, 16.019], [1.601, 4.819, 17.271], [8.058, 3.835, 14.592], [4.703, 4.678, 17.954], [1.968, 0.963, 13.157], [2.646, 5.296, 15.427], [0.027, 10.059, 12.12], [7.984, 7.027, 10.958], [1.937, 4.153, 14.059], [10.1, 0.879, 14.627], [5.877, 9.716, 14.432], [0.946, 3.149, 16.216], [7.375, 8.595, 15.876], [0.196, 7.7, 17.243], [0.155, 1.363, 12.662], [3.548, 3.996, 10.506], [7.778, 10.216, 14.022], [0.254, 3.259, 13.791], [9.054, 0.194, 20.189]]}, "structure_after_r2SCAN": {"cell_angstrom": [10.5, 10.5, 30.0], "elements": "O O O Si O Si O Si O O O Si Si O Si O Si O O Si O O O Si Si O O O Si Si O Si O Si O Si O Si O Si O O Si O Si O O O O Si O O O O O O O O O O Si O Si O Si O O O O O Si O Hf Hf O Hf O O O O O O Hf O Hf Hf O Hf O Hf O O O O O Hf Hf Hf O O Hf O Hf O O O O Hf Hf O O O Hf O O O Hf O O Hf O O O Hf O O O O O O Hf O Hf O O O Hf O O Hf O O Hf O O O O O O Sc Sc O Nb O O O Nb O O O O Sc Sc O Nb O O O O Nb O Sc O O Nb Nb Sc O O O", "tags": "111010011010001111101001000000111001010101100100101101010011110010001110222112122122121111221112111212121121212122121122212221212111212212121221111111111111111111111111111111111111", "positions_angstrom": [[2.704, 5.832, 9.816], [4.627, 8.121, 14.437], [4.566, 0.555, 9.688], [3.048, 6.274, 8.282], [5.921, 5.99, 9.852], [3.704, 4.766, 5.817], [3.866, 1.414, 7.327], [5.209, 7.214, 13.199], [0.86, 6.302, 13.546], [5.513, 8.206, 5.202], [7.306, 4.872, 12.067], [8.765, 9.824, 6.135], [5.03, 0.634, 8.144], [2.208, 0.648, 5.378], [0.484, 9.294, 10.838], [6.17, 8.324, 12.418], [5.649, 7.281, 8.836], [9.993, 8.428, 14.955], [8.373, 1.513, 9.706], [8.962, 6.721, 6.326], [8.732, 6.38, 13.85], [8.94, 5.704, 7.606], [10.147, 10.12, 5.29], [3.389, 1.642, 13.277], [7.987, 1.631, 8.121], [7.657, 6.452, 5.356], [0.04, 3.918, 8.763], [5.44, 9.821, 7.253], [5.764, 9.775, 5.646], [8.961, 4.293, 8.402], [0.763, 7.804, 11.241], [7.104, 8.469, 11.043], [0.488, 1.449, 8.583], [3.611, 1.467, 5.727], [2.461, 5.691, 5.214], [7.539, 5.288, 13.623], [8.666, 0.412, 7.325], [7.848, 0.946, 11.136], [1.766, 6.825, 7.461], [0.728, 10.39, 8.815], [6.324, 6.992, 7.4], [8.153, 4.565, 9.749], [5.027, 1.772, 10.688], [6.371, 1.542, 8.194], [6.106, 6.777, 5.794], [8.719, 1.685, 12.266], [8.414, 3.063, 7.472], [5.112, 5.533, 5.391], [1.749, 10.071, 10.073], [1.471, 6.856, 5.852], [6.211, 8.544, 9.683], [10.014, 9.533, 9.521], [4.819, 0.511, 5.05], [4.436, 0.574, 13.757], [8.879, 8.308, 6.731], [5.221, 3.218, 10.043], [3.632, 4.993, 7.438], [3.628, 3.132, 5.404], [3.841, 2.158, 11.784], [0.496, 2.403, 11.038], [10.146, 6.835, 14.475], [6.126, 6.067, 13.906], [1.202, 9.896, 5.797], [1.726, 8.403, 5.317], [7.333, 5.612, 10.63], [1.096, 9.805, 7.401], [4.09, 7.516, 8.48], [7.354, 10.024, 5.318], [6.31, 1.258, 11.492], [2.428, 3.047, 9.422], [0.88, 2.737, 9.469], [10.402, 6.494, 5.584], [3.738, 10.035, 24.398], [8.995, 10.03, 24.41], [4.885, 1.282, 24.832], [2.86, 8.306, 18.712], [1.055, 5.013, 21.171], [-0.042, 3.03, 23.013], [9.385, 9.435, 17.222], [5.21, 6.534, 23.013], [4.881, 4.785, 24.827], [8.254, 6.731, 17.517], [3.734, 6.532, 24.397], [7.741, 3.03, 22.827], [3.696, 0.47, 21.198], [1.076, 1.282, 23.295], [3.838, 4.889, 19.819], [0.165, 10.129, 20.207], [8.883, 3.669, 17.379], [-0.107, 6.696, 20.615], [-0.039, 10.032, 23.015], [7.736, 6.534, 22.826], [3.942, 2.279, 20.418], [5.262, 6.225, 16.546], [6.036, 0.965, 21.2], [1.07, 8.281, 23.291], [6.574, 7.769, 17.326], [2.408, 3.694, 20.474], [6.65, 9.313, 18.659], [2.444, 1.287, 24.771], [8.657, 1.794, 18.402], [10.138, 8.276, 24.825], [5.155, 6.505, 20.756], [4.88, 8.282, 24.828], [0.111, 1.329, 18.365], [1.027, 9.227, 18.686], [7.699, 1.282, 24.788], [7.87, 5.038, 18.632], [3.735, 3.032, 24.4], [1.559, 1.002, 21.034], [2.484, 6.528, 22.808], [5.627, 0.353, 16.143], [1.072, 4.78, 23.293], [2.489, 10.043, 22.81], [1.457, 3.668, 18.795], [5.216, 10.035, 23.018], [6.091, 2.831, 20.266], [8.371, 1.286, 16.407], [2.441, 4.783, 24.766], [8.992, 3.028, 24.41], [-0.044, 6.529, 23.01], [6.043, 4.684, 21.198], [7.695, 8.283, 24.783], [6.326, 4.783, 23.309], [10.138, 4.779, 24.828], [3.858, 9.957, 19.631], [2.488, 3.03, 22.809], [3.375, 3.809, 17.19], [2.442, 8.284, 24.76], [9.119, 8.554, 20.4], [7.44, 9.637, 20.485], [6.016, 3.963, 18.423], [8.99, 6.528, 24.409], [8.806, 5.717, 20.165], [7.694, 4.781, 24.783], [7.744, 10.04, 22.827], [9.359, 2.937, 15.446], [10.142, 1.279, 24.83], [6.179, 8.226, 21.234], [6.33, 1.283, 23.312], [6.075, 6.432, 18.986], [5.215, 3.032, 23.019], [6.325, 8.283, 23.31], [6.32, 1.403, 18.64], [3.169, 2.982, 14.232], [4.42, 8.68, 17.383], [0.97, 8.415, 21.186], [-0.048, 6.235, 16.01], [7.999, 3.153, 19.763], [1.716, 2.14, 17.486], [2.096, 6.539, 11.724], [1.775, 8.23, 16.539], [8.768, 10.116, 15.32], [2.324, 4.553, 12.275], [3.029, 6.404, 17.818], [3.356, 0.998, 17.586], [5.031, 10.733, 17.798], [0.486, 6.679, 18.612], [3.516, 7.439, 20.291], [3.998, 6.721, 12.304], [7.935, 9.816, 11.194], [3.51, 7.261, 15.893], [1.418, 5.127, 17.215], [7.931, 4.027, 14.563], [4.519, 5.008, 17.872], [1.889, 1.091, 13.183], [2.511, 5.524, 15.367], [-0.02, 10.175, 12.102], [7.986, 7.1, 10.91], [1.815, 4.303, 14.056], [10.017, 1.062, 14.623], [5.8, 9.872, 14.365], [0.828, 3.437, 16.116], [7.223, 8.844, 15.763], [0.015, 7.987, 17.152], [0.091, 1.485, 12.634], [3.545, 4.069, 10.545], [7.675, 10.457, 13.94], [0.142, 3.4, 13.717], [8.834, 0.57, 20.084]]}, "run_times": ["melt and quench of 2 cells with the learned potential PET-MAD, 64 runs (180 atoms): 2,268 to 5,567 s each on 4 vCPUs (AMD EPYC, Intel Xeon).", "r²SCAN relaxation, 128 runs (180 atoms): 93 to 1,139 s each on 16 vCPUs (AMD EPYC, Intel Xeon).", "HSE06 single point, 4 runs (180 atoms): 490 to 1,133 s each on 16 vCPUs (AMD EPYC, Intel Xeon)."]}